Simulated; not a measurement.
{"material": "amorphous Hf₀.₆Al₀.₄O₁.₈ on Si", "family": "amorphous insulators on silicon, germanium and other cubic channels", "design": {"channel": "Si", "host": "Hf", "guest": "Al", "share": 0.4, "nitrogen": 0}, "what": "one periodic stack of amorphous Hf₀.₆Al₀.₄O₁.₈ and Si(001), with two interfaces", "formula": "Al16Hf24O88Si88", "method": "A stack is periodic, with two abrupt interfaces on Si(001), and has no native oxide, interlayer, hydrogen or fixed charge. The insulator has just enough extra anions to take the electrons of the faces' cut bonds. The insulator was melted and quenched between the faces by the learned potential PET-MAD, with every mass set to 25 u, under restraints that keep the channel whole, its back bonds free of anions, the anions apart and the film unpolarised. Then r²SCAN relaxed it for up to about eight steps at one k-point, with the channel's inner planes held, and lined up the two sides by the potentials at their atoms. The insulator's edges are medians over 6 cells of the glass alone, which PET-MAD quenched and r²SCAN relaxed. They are from PBE0 with 1/ε∞ of exact exchange, in one snapshot of PET-MAD's zero-point and 300 K vibrations. The channel's edges are HSE06's at r²SCAN's lattice, with the valence edge raised as spin–orbit coupling raises r²SCAN's. The code is our DFT code, but for the channel's lattice and spin–orbit shift and the glass's ε∞, which are VASP's.", "check_against_measurements": {"summary": "This method failed its check, against internal photoemission from one group on 12 channels and photoemission from seven groups on silicon. Between channels, a change in the insulator's conduction edge over the channel's valence edge was 0.68 eV off (root mean square), where 0.5 was allowed and predicting no change gives 0.70. A change of insulator was 0.69 eV off for electrons, against 0.64, and 0.87 for holes, against 0.92. Without silica, both were about twice as far off as predicting no change. Against internal photoemission, the conduction edges of insulators other than silica lay 0.5 eV too low on silicon, on average, and 0.5 eV too high on germanium. Barriers for holes were 0.7 eV too high on average, and Al₂O₃'s and HfO₂'s on silicon 0.9 to 2.3 eV too high. Nine of the alloy channels weren't compared, SiGe among them. The channel's gap, which the barrier for electrons subtracts, is unchecked, as are the density, the permittivity and the bonds.", "properties": {}}, "caveats": ["The potential feels no long-range field, and it sets where the ions near the interface end up, and so the interface's dipole. Melting eight pairs again in r²SCAN moved their mean barriers by up to 0.7 eV, and the standard errors leave that out.", "A stack has a gap if r²SCAN gives it over 0.3 eV at its one k-point. The others are averaged in, and the mean is unsound if they are the majority.", "By our own rule, a cell is partly crystallised if its cations' strongest Bragg peak is over half a perfect crystal's. Glassy ones have 0.15 to 0.4 of it, and some lie between.", "The hybrid's gaps of these glasses can miss those of real films by about 2 eV either way. Silica's is 9.9 eV against a measured 8.9 (Afanas'ev and Stesmans, 2000)."], "against_photoemission": "This very pair wasn't compared. In the check's Al₂Hf₂O₇ on Si, the insulator's conduction edge over the channel's valence edge is 0.76 eV below one group's measured value, and the barrier for holes is 1.77 eV above one group's measured value. This design may miss by another amount.", "this_stack": {"electron_barrier_ev": 1.512, "hole_barrier_ev": 3.948, "r2scan_gap_at_one_k_point_ev": 1.315}, "mean_of_all_stacks": {"electron_barrier_ev": 1.325, "hole_barrier_ev": 4.142, "percent_with_a_gap": 100.0}, "partly_crystallised": false, "strongest_bragg_peak_of_the_cations": 0.207, "mean_atom_of_the_channel_faces": {"bonds_to_insulator_anions": 2.0, "bonds_to_insulator_cations": 0.0, "bonds_along_the_face": 0.0, "share_with_under_four_bonds": 0.0}, "largest_force_left_ev_angstrom": 0.221, "quench_ps": 13.8, "structure_from_learned_potential": {"lattice_angstrom": [[10.88, 0.0, 0.0], [0.0, 10.88, 0.0], [0.0, 0.0, 29.907]], "sites_fractional": [["Si", 0.9739, 0.9665, 0.4617], ["Si", 0.2737, 0.2713, 0.4564], ["Si", 0.9769, 0.4924, 0.4522], ["Si", 0.2883, 0.7634, 0.4538], ["Si", 0.49, 0.975, 0.4553], ["Si", 0.7952, 0.2606, 0.4539], ["Si", 0.4844, 0.4802, 0.4594], ["Si", 0.7514, 0.7731, 0.4517], ["Si", 0.1303, 0.382, 0.4114], ["Si", 0.3784, 0.1246, 0.4127], ["Si", 0.125, 0.8657, 0.4155], ["Si", 0.3883, 0.622, 0.4079], ["Si", 0.6325, 0.3692, 0.4155], ["Si", 0.8941, 0.1191, 0.4085], ["Si", 0.6227, 0.8797, 0.4041], ["Si", 0.8691, 0.6319, 0.4084], ["Si", 0.0095, 0.2538, 0.364], ["Si", 0.2462, 0.9998, 0.3674], ["Si", 0.0022, 0.7509, 0.3647], ["Si", 0.2525, 0.5033, 0.3641], ["Si", 0.5033, 0.2498, 0.3664], ["Si", 0.755, 0.0057, 0.3632], ["Si", 0.5027, 0.7493, 0.3615], ["Si", 0.7453, 0.4997, 0.3654], ["Si", 0.125, 0.125, 0.3183], ["Si", 0.375, 0.375, 0.3183], ["Si", 0.125, 0.625, 0.3183], ["Si", 0.375, 0.875, 0.3183], ["Si", 0.625, 0.125, 0.3183], ["Si", 0.875, 0.375, 0.3183], ["Si", 0.625, 0.625, 0.3183], ["Si", 0.875, 0.875, 0.3183], ["Si", 0.0, 0.0, 0.2728], ["Si", 0.25, 0.25, 0.2728], ["Si", 0.0, 0.5, 0.2728], ["Si", 0.25, 0.75, 0.2728], ["Si", 0.5, 0.0, 0.2728], ["Si", 0.75, 0.25, 0.2728], ["Si", 0.5, 0.5, 0.2728], ["Si", 0.75, 0.75, 0.2728], ["Si", 0.125, 0.375, 0.2274], ["Si", 0.375, 0.125, 0.2274], ["Si", 0.125, 0.875, 0.2274], ["Si", 0.375, 0.625, 0.2274], ["Si", 0.625, 0.375, 0.2274], ["Si", 0.875, 0.125, 0.2274], ["Si", 0.625, 0.875, 0.2274], ["Si", 0.875, 0.625, 0.2274], ["Si", 0.0, 0.25, 0.1819], ["Si", 0.25, 0.0, 0.1819], ["Si", 0.0, 0.75, 0.1819], ["Si", 0.25, 0.5, 0.1819], ["Si", 0.5, 0.25, 0.1819], ["Si", 0.75, 0.0, 0.1819], ["Si", 0.5, 0.75, 0.1819], ["Si", 0.75, 0.5, 0.1819], ["Si", 0.125, 0.125, 0.1364], ["Si", 0.375, 0.375, 0.1364], ["Si", 0.125, 0.625, 0.1364], ["Si", 0.375, 0.875, 0.1364], ["Si", 0.625, 0.125, 0.1364], ["Si", 0.875, 0.375, 0.1364], ["Si", 0.625, 0.625, 0.1364], ["Si", 0.875, 0.875, 0.1364], ["Si", 0.9996, 0.0009, 0.09], ["Si", 0.2478, 0.2491, 0.0903], ["Si", 0.0013, 0.4993, 0.0902], ["Si", 0.2501, 0.7456, 0.0924], ["Si", 0.5015, 0.0012, 0.0885], ["Si", 0.7484, 0.2499, 0.0884], ["Si", 0.5014, 0.502, 0.0901], ["Si", 0.7472, 0.7497, 0.0898], ["Si", 0.126, 0.3746, 0.0436], ["Si", 0.3685, 0.1242, 0.0435], ["Si", 0.125, 0.8669, 0.0479], ["Si", 0.3695, 0.6219, 0.0453], ["Si", 0.6271, 0.3833, 0.0424], ["Si", 0.8735, 0.1215, 0.0419], ["Si", 0.6271, 0.8743, 0.0413], ["Si", 0.8695, 0.6189, 0.0454], ["Si", 0.981, 0.2691, 0.9994], ["Si", 0.2613, 0.9707, 0.001], ["Si", 0.9812, 0.7583, 0.0037], ["Si", 0.2694, 0.4776, 0.9965], ["Si", 0.4768, 0.2752, 0.0028], ["Si", 0.7795, 0.9703, 0.9939], ["Si", 0.474, 0.7661, 0.0016], ["Si", 0.7764, 0.4827, 0.9922], ["Hf", 0.3086, 0.6272, 0.7949], ["O", 0.7295, 0.5931, 0.7201], ["O", 0.0792, 0.6085, 0.6686], ["Hf", 0.7841, 0.532, 0.8741], ["O", 0.4548, 0.7373, 0.5578], ["O", 0.5093, 0.9846, 0.613], ["O", 0.7811, 0.0594, 0.7704], ["O", 0.2251, 0.9452, 0.5733], ["O", 0.7403, 0.5047, 0.7995], ["Hf", 0.93, 0.9465, 0.676], ["O", 0.2725, 0.2293, 0.7722], ["O", 0.6449, 0.8429, 0.7415], ["Hf", 0.1358, 0.6493, 0.91], ["Hf", 0.9844, 0.0796, 0.7945], ["Hf", 0.4024, 0.6144, 0.6696], ["Hf", 0.0105, 0.7557, 0.8204], ["O", 0.0898, 0.828, 0.8761], ["O", 0.7739, 0.8863, 0.5697], ["O", 0.7424, 0.1341, 0.5819], ["Al", 0.8278, 0.609, 0.7665], ["Al", 0.4713, 0.808, 0.736], ["O", 0.7567, 0.9984, 0.9406], ["Hf", 0.1125, 0.7514, 0.6335], ["O", 0.7605, 0.3007, 0.7309], ["O", 0.8444, 0.1638, 0.8654], ["O", 0.352, 0.6779, 0.73], ["O", 0.5705, 0.0031, 0.5007], ["O", 0.3554, 0.2454, 0.6965], ["O", 0.381, 0.3735, 0.4693], ["O", 0.7584, 0.5264, 0.9405], ["O", 0.2827, 0.4593, 0.6809], ["O", 0.4817, 0.5028, 0.7902], ["O", 0.0097, 0.5698, 0.4967], ["Al", 0.4206, 0.7192, 0.9076], ["O", 0.141, 0.0018, 0.7793], ["O", 0.8948, 0.3054, 0.6506], ["O", 0.9883, 0.2713, 0.7831], ["O", 0.4606, 0.7622, 0.794], ["O", 0.8349, 0.8957, 0.4719], ["Hf", 0.0296, 0.5386, 0.5609], ["O", 0.0056, 0.9929, 0.5141], ["O", 0.7835, 0.1789, 0.499], ["O", 0.0291, 0.2261, 0.9501], ["O", 0.1842, 0.994, 0.9555], ["O", 0.3805, 0.8816, 0.9896], ["O", 0.1009, 0.4018, 0.6088], ["O", 0.8625, 0.7715, 0.7691], ["Al", 0.6792, 0.1631, 0.7439], ["O", 0.2262, 0.4683, 0.7727], ["Hf", 0.4157, 0.1207, 0.7435], ["Al", 0.5237, 0.522, 0.8461], ["O", 0.0474, 0.1612, 0.5783], ["Al", 0.0745, 0.9999, 0.5674], ["O", 0.2628, 0.6813, 0.4972], ["O", 0.4189, 0.0629, 0.8072], ["O", 0.9787, 0.5733, 0.7788], ["O", 0.5063, 0.6955, 0.955], ["O", 0.184, 0.6508, 0.5822], ["Hf", 0.4282, 0.3458, 0.6442], ["O", 0.6896, 0.6492, 0.5855], ["O", 0.5029, 0.541, 0.5109], ["O", 0.5548, 0.2541, 0.7654], ["Hf", 0.617, 0.435, 0.749], ["Hf", 0.0669, 0.4367, 0.8095], ["O", 0.3855, 0.2561, 0.8716], ["O", 0.5908, 0.0804, 0.8736], ["Al", 0.1985, 0.8859, 0.7431], ["O", 0.2186, 0.5262, 0.9484], ["O", 0.1532, 0.3237, 0.8554], ["Al", 0.804, 0.7513, 0.5994], ["Hf", 0.9994, 0.2516, 0.8868], ["Al", 0.6907, 0.7384, 0.6973], ["Hf", 0.2567, 0.1684, 0.836], ["O", 0.3826, 0.8754, 0.4686], ["O", 0.8854, 0.377, 0.4638], ["O", 0.8849, 0.8657, 0.9896], ["O", 0.4073, 0.5159, 0.609], ["O", 0.5349, 0.7421, 0.6808], ["O", 0.302, 0.0142, 0.8764], ["O", 0.8957, 0.6693, 0.862], ["Hf", 0.1931, 0.2819, 0.5634], ["O", 0.0229, 0.6942, 0.9573], ["O", 0.097, 0.8611, 0.696], ["O", 0.3581, 0.9336, 0.7298], ["O", 0.8002, 0.0693, 0.6679], ["O", 0.9843, 0.0842, 0.7212], ["O", 0.3752, 0.375, 0.984], ["Hf", 0.5465, 0.2503, 0.8943], ["O", 0.5172, 0.4725, 0.6934], ["O", 0.899, 0.4083, 0.5582], ["O", 0.1392, 0.5966, 0.8434], ["O", 0.1793, 0.7627, 0.7829], ["Al", 0.5973, 0.6628, 0.5394], ["O", 0.9038, 0.9323, 0.8272], ["Hf", 0.6344, 0.0947, 0.6395], ["O", 0.3069, 0.7691, 0.6414], ["Al", 0.2006, 0.9173, 0.905], ["O", 0.8752, 0.3702, 0.9867], ["O", 0.614, 0.4085, 0.8722], ["O", 0.2035, 0.4488, 0.5353], ["Al", 0.5699, 0.7749, 0.8359], ["O", 0.0955, 0.3492, 0.7061], ["O", 0.8063, 0.8, 0.6611], ["Al", 0.7609, 0.8971, 0.7803], ["Hf", 0.9338, 0.2582, 0.712], ["O", 0.9548, 0.6882, 0.5928], ["O", 0.2176, 0.2121, 0.5019], ["O", 0.272, 0.7697, 0.9191], ["Al", 0.1253, 0.4582, 0.6628], ["O", 0.586, 0.2649, 0.6372], ["O", 0.6292, 0.6424, 0.8587], ["O", 0.6771, 0.8896, 0.8302], ["O", 0.3387, 0.2543, 0.5972], ["Al", 0.4541, 0.9943, 0.8585], ["Hf", 0.8862, 0.256, 0.5894], ["Hf", 0.7357, 0.0155, 0.528], ["O", 0.4849, 0.8461, 0.8786], ["Al", 0.2525, 0.3492, 0.7297], ["O", 0.6754, 0.7194, 0.493], ["Hf", 0.381, 0.8734, 0.5932], ["Hf", 0.3276, 0.5817, 0.5477], ["O", 0.933, 0.417, 0.865], ["Hf", 0.7673, 0.0063, 0.8756], ["O", 0.5755, 0.084, 0.7073], ["O", 0.0093, 0.9262, 0.6168], ["O", 0.5454, 0.2235, 0.958], ["O", 0.392, 0.606, 0.8641], ["O", 0.0803, 0.1089, 0.854]]}, "structure_after_r2scan": {"lattice_angstrom": [[10.88, 0.0, 0.0], [0.0, 10.88, 0.0], [0.0, 0.0, 29.907]], "sites_fractional": [["Si", 0.9656, 0.9651, 0.4601], ["Si", 0.2718, 0.2717, 0.4554], ["Si", 0.9776, 0.4953, 0.4514], ["Si", 0.2899, 0.7692, 0.4538], ["Si", 0.4928, 0.9765, 0.4539], ["Si", 0.7947, 0.2656, 0.4584], ["Si", 0.481, 0.4803, 0.4587], ["Si", 0.7454, 0.7651, 0.45], ["Si", 0.129, 0.3825, 0.4113], ["Si", 0.3793, 0.1258, 0.4127], ["Si", 0.1248, 0.8688, 0.4162], ["Si", 0.3858, 0.6241, 0.4082], ["Si", 0.6324, 0.3701, 0.4171], ["Si", 0.8851, 0.1209, 0.4106], ["Si", 0.6195, 0.876, 0.4032], ["Si", 0.8682, 0.6301, 0.4073], ["Si", 0.0063, 0.2522, 0.3648], ["Si", 0.2474, 0.0007, 0.3672], ["Si", 0.0021, 0.7516, 0.3647], ["Si", 0.2519, 0.503, 0.3639], ["Si", 0.5043, 0.2509, 0.3665], ["Si", 0.753, 0.004, 0.3632], ["Si", 0.5003, 0.7471, 0.3605], ["Si", 0.7447, 0.4975, 0.365], ["Si", 0.125, 0.125, 0.3183], ["Si", 0.375, 0.375, 0.3183], ["Si", 0.125, 0.625, 0.3183], ["Si", 0.375, 0.875, 0.3183], ["Si", 0.625, 0.125, 0.3183], ["Si", 0.875, 0.375, 0.3183], ["Si", 0.625, 0.625, 0.3183], ["Si", 0.875, 0.875, 0.3183], ["Si", 0.0, 0.0, 0.2728], ["Si", 0.25, 0.25, 0.2728], ["Si", 0.0, 0.5, 0.2728], ["Si", 0.25, 0.75, 0.2728], ["Si", 0.5, 0.0, 0.2728], ["Si", 0.75, 0.25, 0.2728], ["Si", 0.5, 0.5, 0.2728], ["Si", 0.75, 0.75, 0.2728], ["Si", 0.125, 0.375, 0.2274], ["Si", 0.375, 0.125, 0.2274], ["Si", 0.125, 0.875, 0.2274], ["Si", 0.375, 0.625, 0.2274], ["Si", 0.625, 0.375, 0.2274], ["Si", 0.875, 0.125, 0.2274], ["Si", 0.625, 0.875, 0.2274], ["Si", 0.875, 0.625, 0.2274], ["Si", 0.0, 0.25, 0.1819], ["Si", 0.25, 0.0, 0.1819], ["Si", 0.0, 0.75, 0.1819], ["Si", 0.25, 0.5, 0.1819], ["Si", 0.5, 0.25, 0.1819], ["Si", 0.75, 0.0, 0.1819], ["Si", 0.5, 0.75, 0.1819], ["Si", 0.75, 0.5, 0.1819], ["Si", 0.125, 0.125, 0.1364], ["Si", 0.375, 0.375, 0.1364], ["Si", 0.125, 0.625, 0.1364], ["Si", 0.375, 0.875, 0.1364], ["Si", 0.625, 0.125, 0.1364], ["Si", 0.875, 0.375, 0.1364], ["Si", 0.625, 0.625, 0.1364], ["Si", 0.875, 0.875, 0.1364], ["Si", 0.9978, 0.0034, 0.0906], ["Si", 0.2482, 0.2492, 0.0896], ["Si", 0.0027, 0.4981, 0.0908], ["Si", 0.2487, 0.7474, 0.0925], ["Si", 0.5004, 0.0018, 0.0883], ["Si", 0.7472, 0.2513, 0.0887], ["Si", 0.4986, 0.5037, 0.0904], ["Si", 0.7469, 0.7506, 0.0905], ["Si", 0.124, 0.374, 0.0427], ["Si", 0.3695, 0.1251, 0.0419], ["Si", 0.1259, 0.8738, 0.0489], ["Si", 0.3642, 0.6213, 0.0451], ["Si", 0.6251, 0.3854, 0.043], ["Si", 0.8705, 0.1224, 0.042], ["Si", 0.625, 0.8731, 0.0417], ["Si", 0.8745, 0.6226, 0.0475], ["Si", 0.9776, 0.2679, 0.9993], ["Si", 0.2633, 0.9691, 1.0], ["Si", 0.9836, 0.7656, 0.0062], ["Si", 0.2619, 0.4807, 0.995], ["Si", 0.4742, 0.2811, 0.0023], ["Si", 0.776, 0.9703, 0.9955], ["Si", 0.4732, 0.7623, 0.0025], ["Si", 0.7798, 0.4861, 0.9974], ["Hf", 0.3161, 0.6129, 0.7949], ["O", 0.727, 0.5913, 0.7181], ["O", 0.0795, 0.6165, 0.6655], ["Hf", 0.8011, 0.5426, 0.8829], ["O", 0.4498, 0.7327, 0.5578], ["O", 0.4855, 0.9838, 0.6078], ["O", 0.7714, 0.0515, 0.7688], ["O", 0.1961, 0.9322, 0.5735], ["O", 0.7148, 0.4919, 0.7949], ["Hf", 0.9163, 0.9529, 0.6762], ["O", 0.2531, 0.212, 0.7694], ["O", 0.6335, 0.8362, 0.7422], ["Hf", 0.1206, 0.6511, 0.9072], ["Hf", 0.9602, 0.0782, 0.7951], ["Hf", 0.3965, 0.6154, 0.6665], ["Hf", 0.0121, 0.7692, 0.8167], ["O", 0.0987, 0.8332, 0.8715], ["O", 0.7549, 0.881, 0.5685], ["O", 0.7413, 0.1171, 0.5838], ["Al", 0.8123, 0.6039, 0.7682], ["Al", 0.4596, 0.8042, 0.7354], ["O", 0.7499, 0.9993, 0.9419], ["Hf", 0.1035, 0.7606, 0.6296], ["O", 0.7559, 0.2946, 0.7252], ["O", 0.8452, 0.155, 0.8625], ["O", 0.3523, 0.6674, 0.7287], ["O", 0.5833, 0.0089, 0.4968], ["O", 0.3448, 0.2441, 0.6949], ["O", 0.3763, 0.3754, 0.4702], ["O", 0.7651, 0.5438, 0.9465], ["O", 0.2784, 0.4586, 0.6792], ["O", 0.4799, 0.4918, 0.7856], ["O", 0.0053, 0.5764, 0.4958], ["Al", 0.4228, 0.7135, 0.9087], ["O", 0.0693, 0.9355, 0.7791], ["O", 0.8958, 0.2732, 0.6449], ["O", 0.9812, 0.2723, 0.7824], ["O", 0.4497, 0.764, 0.7938], ["O", 0.8315, 0.8863, 0.4693], ["Hf", 0.0224, 0.5448, 0.5598], ["O", 0.9738, 0.9952, 0.515], ["O", 0.7893, 0.1979, 0.5078], ["O", 0.0216, 0.2221, 0.9493], ["O", 0.1907, 0.989, 0.9532], ["O", 0.3797, 0.8764, 0.9891], ["O", 0.0971, 0.4096, 0.6069], ["O", 0.8442, 0.7648, 0.7746], ["Al", 0.6799, 0.1419, 0.7297], ["O", 0.2226, 0.4559, 0.7712], ["Hf", 0.4069, 0.1143, 0.7406], ["Al", 0.5754, 0.5227, 0.8329], ["O", 0.0365, 0.1685, 0.5726], ["Al", 0.0547, 0.0056, 0.5664], ["O", 0.2603, 0.6869, 0.497], ["O", 0.4191, 0.0681, 0.8053], ["O", 0.9616, 0.5692, 0.7857], ["O", 0.507, 0.6897, 0.9564], ["O", 0.18, 0.6544, 0.5802], ["Hf", 0.4177, 0.3432, 0.6418], ["O", 0.6821, 0.6443, 0.5861], ["O", 0.4996, 0.539, 0.5105], ["O", 0.5524, 0.2401, 0.7543], ["Hf", 0.6113, 0.42, 0.7407], ["Hf", 0.0682, 0.4356, 0.8102], ["O", 0.3877, 0.2737, 0.8677], ["O", 0.5851, 0.095, 0.8746], ["Al", 0.1786, 0.8658, 0.741], ["O", 0.2078, 0.5261, 0.9469], ["O", 0.1491, 0.32, 0.8562], ["Al", 0.793, 0.7504, 0.5996], ["Hf", 0.9973, 0.2441, 0.8856], ["Al", 0.6822, 0.7368, 0.6971], ["Hf", 0.2615, 0.1732, 0.8361], ["O", 0.3848, 0.8798, 0.4713], ["O", 0.8899, 0.3791, 0.4659], ["O", 0.883, 0.8676, 0.9906], ["O", 0.3975, 0.5115, 0.6063], ["O", 0.5278, 0.742, 0.6793], ["O", 0.3086, 0.0172, 0.8743], ["O", 0.9379, 0.6611, 0.8723], ["Hf", 0.1834, 0.2858, 0.5612], ["O", 0.0363, 0.7087, 0.9605], ["O", 0.0818, 0.8604, 0.6919], ["O", 0.3352, 0.9258, 0.7316], ["O", 0.7703, 0.0695, 0.6787], ["O", 0.9808, 0.0879, 0.7206], ["O", 0.3712, 0.38, 0.9838], ["Hf", 0.5452, 0.2667, 0.8933], ["O", 0.5143, 0.4703, 0.6868], ["O", 0.8863, 0.4227, 0.5606], ["O", 0.1662, 0.5811, 0.8429], ["O", 0.1747, 0.7385, 0.779], ["Al", 0.5924, 0.66, 0.539], ["O", 0.8779, 0.9276, 0.8317], ["Hf", 0.6186, 0.0817, 0.635], ["O", 0.3003, 0.7731, 0.6398], ["Al", 0.2119, 0.9128, 0.9028], ["O", 0.8733, 0.3715, 0.9868], ["O", 0.6335, 0.4185, 0.874], ["O", 0.1926, 0.4511, 0.5322], ["Al", 0.5543, 0.7656, 0.8387], ["O", 0.0867, 0.3571, 0.7032], ["O", 0.7959, 0.8035, 0.6607], ["Al", 0.7424, 0.8926, 0.7832], ["Hf", 0.931, 0.2596, 0.7091], ["O", 0.9477, 0.6983, 0.5914], ["O", 0.2154, 0.2118, 0.5009], ["O", 0.2716, 0.7594, 0.9148], ["Al", 0.1233, 0.4655, 0.6604], ["O", 0.5721, 0.2513, 0.636], ["O", 0.6711, 0.6557, 0.8507], ["O", 0.6426, 0.9033, 0.8298], ["O", 0.325, 0.2508, 0.596], ["Al", 0.4639, 0.9931, 0.8552], ["Hf", 0.8711, 0.2564, 0.5813], ["Hf", 0.7478, 0.0099, 0.5253], ["O", 0.4835, 0.8481, 0.8827], ["Al", 0.2415, 0.3424, 0.7274], ["O", 0.6738, 0.7124, 0.4927], ["Hf", 0.3635, 0.8692, 0.5879], ["Hf", 0.3209, 0.5781, 0.5454], ["O", 0.9283, 0.4108, 0.8686], ["Hf", 0.7524, 0.0062, 0.8767], ["O", 0.5519, 0.061, 0.7015], ["O", 0.985, 0.9445, 0.6163], ["O", 0.5425, 0.2354, 0.9564], ["O", 0.4435, 0.6174, 0.8593], ["O", 0.0814, 0.106, 0.8476]]}, "definitions": "The barrier for holes is the channel's valence edge less the insulator's, and that for electrons is the insulator's conduction edge less the channel's. By our own rule, the glass's valence edge passes over one filled level for every 20 anions, which in oxides usually puts it 0.2 to 0.7 eV under the highest, and with nitrogen can put it further. Its conduction edge passes over up to as many empty levels that are spread over fewer than ten atoms.", "run_times": ["r²SCAN and HSE06 on the channel's crystal in our DFT code (8 atoms): 26 s on 16 vCPUs (Intel Xeon).", "melt, quench and vibrations of the glass with PET-MAD, 6 runs (112 atoms): 1,629 to 2,533 s each on 4 vCPUs (AMD EPYC).", "r²SCAN relaxation of the glass in our DFT code, 6 runs (112 atoms): 223 to 724 s each on 16 vCPUs (AMD EPYC, Intel Xeon).", "levels of the glass in our DFT code, once with HSE06 and twice with dielectric-dependent PBE0, 6 runs (112 atoms): 414 to 774 s each on 16 vCPUs (AMD EPYC, Intel Xeon).", "melt and quench of the insulator on the channel with PET-MAD, 10 runs (216 atoms): 553 to 1,271 s each on 16 vCPUs (AMD EPYC, Intel Xeon).", "r²SCAN relaxation of the stack in our DFT code, 10 runs (216 atoms): 105 to 468 s each on 16 vCPUs (AMD EPYC, Intel Xeon)."]}